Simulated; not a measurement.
{"material": "amorphous SiO₂/largely crystalline HfO₂ with an oxide layer of 75% P and 25% Ge", "family": "dipole layers between amorphous silica and largely crystalline hafnia", "design": {"dopant": "P", "codopant": "Ge", "share": 25}, "added_cations_1e14_per_cm2": {"Ge": 1.81, "P": 5.44}, "method": "Learned potentials made this structure. NEP89 quenched the two films, and PET-MAD relaxed them, and then, with every mass set to 25 u, melted the middle of the stack at 5000 K, held it at 3200 K for 4.5 ps, cooled it to 1400 K in 9 ps and then to 100 K, and relaxed it. r²SCAN at 500 eV (PAW, Γ point, dipole correction) then relaxed it for up to 12 steps, towards 0.12 eV/Å. Atoms tagged 0 stayed where the potentials put them, and those tagged 2 moved as one body. The undoped stacks' and crystalline oxides' values were calculated beforehand in the DFT code, with the same PAW files. A threshold shift is the vacuum step of a blank, which is the same stack with a layer of HfO₂, less this stack's. In trials with P alone, no chain of bonds joined the silica to the hafnia in 3 of 16 cells. The shift of such a cell is that of two separate faces with the oxide between them, and not of a bonded gate stack.", "check_against_measurements": "This method missed its check: for six elements, differences between mean shifts were 0.32 V off, where 0.25 was allowed and predicting no change gives 0.44. That supports a large change's direction, and not its size. The other quantities are unchecked. No measured shift was compared for Ge. No measured shift was compared for P.", "limits": "There is no silicon channel, gate metal or fixed charge, and the layer was put at the interface by hand. The potentials have no explicit long-range electrostatics. PET-MAD's energies favour large dipoles more than r²SCAN's do, so it probably exaggerates differences between layers. The slab's free faces can set its gap. The melt's height is fixed by an assumed volume for each oxide, which the added thickness mostly repeats.", "note": "This is one small glass. Its step scatters from glass to glass by 0.6 to 1.2 V, depending on the layer, so only the mean of many is a prediction. A state's shares are as the DFT code divides it among the atoms, and another division would give other shares.", "zero_of_the_shifts": "The blank only adds HfO₂ to HfO₂, which should shift nothing, yet its vacuum step lies 0.26 ± 0.05 V from that of the stack with no layer, for an unknown cause. So the zero of these shifts is unsure by about that much, and those from the blank were mostly more negative than the measured ones. This layer's mean shift is negative from the blank and positive from the stack with no layer, so the calculation doesn't show which way it moves a threshold.", "threshold_shift_of_all_cells_V": {"mean": -0.185, "standard_error": 0.107, "cells": 119, "mean_from_the_stack_with_no_layer": 0.08}, "r2SCAN": {"vacuum_step_hafnia_less_silica_eV": -0.416, "slab_gap_eV": 3.982, "highest_filled_state_shares": {"Si": 0.0, "O": 0.95, "Hf": 0.01, "P": 0.04, "Ge": 0.0}, "lowest_empty_state_shares": {"Si": 0.0, "O": 0.39, "Hf": 0.6, "P": 0.0, "Ge": 0.0}, "threshold_shift_V": -0.545, "largest_force_left_eV_per_angstrom": 0.117, "dopants": {"Ge": {"effective_coordination_number": 4.89, "oxygen_bond_angstrom": 1.822, "share_of_its_oxygens_on_Si": 0.3, "share_of_its_oxygens_on_Hf": 0.4}, "P": {"effective_coordination_number": 3.86, "oxygen_bond_angstrom": 1.536, "share_of_its_oxygens_on_Si": 0.18, "share_of_its_oxygens_on_Hf": 0.55}}, "Si_O_Si_bridges": 44, "oxygens_on_one_Si": 8, "O_O_bonds": 0}, "structure_from_the_learned_potentials": {"cell_angstrom": [10.5, 10.5, 30.0], "elements": "Si O Si O O Si Si O Si O O O O Si O Si O O O O Si O Si O O Si Si Si O O O O Si O O Si O O O Si O O O Si O Si O O O O O O O Si Si O O O O O O O Si Si Si O Si O O Si O O Hf Hf Hf Hf Hf O O O Hf Hf O Hf Hf O O O O O O Hf O O O O O O Hf Hf O Hf O O O O O O Hf O O O Hf O Hf O Hf Hf O O O O O Hf O Hf O O O O O Hf Hf O Hf Hf O O O O O O O O O O P O O O O P Ge O O O O O P O O O P O O P O O Ge P O", "tags": "111100101001000000000101111000010101001010100010101100110001111111110011222122222111221121121212111112121112121222121121221212121221122121112122111111111111111111111111111", "positions_angstrom": [[7.096, 4.771, 9.063], [4.166, 4.318, 11.838], [0.703, 1.902, 11.049], [4.27, 9.478, 18.643], [0.617, 8.298, 5.723], [5.634, 7.336, 8.403], [7.675, 5.46, 14.164], [6.863, 6.361, 8.853], [9.27, 10.23, 11.165], [8.092, 10.269, 7.799], [0.619, 5.64, 5.858], [4.764, 7.802, 9.708], [3.835, 1.949, 5.232], [0.667, 4.243, 6.688], [4.625, 6.351, 7.577], [8.202, 0.136, 6.204], [4.425, 3.103, 7.474], [7.179, 9.641, 5.393], [0.771, 4.534, 8.287], [8.822, 2.155, 8.433], [4.677, 1.736, 8.312], [5.839, 4.086, 9.795], [8.435, 2.931, 7.066], [2.365, 8.9, 9.713], [6.252, 4.936, 13.588], [0.975, 4.112, 12.913], [5.113, 3.884, 13.132], [1.352, 7.004, 6.319], [7.817, 1.752, 6.082], [5.42, 7.312, 5.231], [9.778, 3.491, 6.366], [10.274, 9.432, 10.164], [3.579, 0.453, 5.875], [10.058, 4.508, 12.238], [2.006, 3.444, 6.256], [3.235, 7.628, 10.242], [9.753, 10.49, 5.724], [1.272, 7.04, 7.952], [3.121, 7.594, 11.864], [5.799, 8.831, 5.797], [9.824, 4.944, 16.308], [2.869, 7.014, 5.77], [1.56, 2.768, 12.177], [7.788, 0.97, 8.847], [6.238, 1.427, 8.636], [0.658, 9.84, 6.22], [8.302, 4.56, 10.117], [2.009, 0.063, 5.666], [0.037, 5.884, 10.172], [0.725, 9.852, 7.829], [8.05, 0.43, 10.34], [5.711, 2.632, 12.207], [3.978, 0.544, 7.453], [3.627, 3.347, 6.078], [1.983, 7.041, 12.872], [1.475, 0.906, 9.997], [5.976, 8.555, 7.39], [4.214, 4.76, 5.479], [7.401, 4.099, 7.589], [1.936, 5.413, 12.965], [8.672, 9.142, 12.191], [4.17, 2.14, 9.864], [9.806, 4.497, 10.637], [1.208, 5.896, 9.07], [4.937, 3.226, 10.827], [2.52, 7.65, 14.333], [1.124, 9.9, 9.403], [8.28, 6.428, 13.006], [4.566, 9.791, 5.314], [4.319, 6.324, 5.974], [10.473, 3.079, 10.213], [2.624, 6.161, 9.812], [6.878, 4.369, 23.237], [9.466, 2.616, 24.336], [4.216, 9.618, 24.328], [9.676, 7.065, 16.396], [9.468, 9.616, 24.333], [8.319, 0.869, 24.761], [5.469, 6.117, 22.753], [2.748, 6.118, 22.948], [1.632, 4.369, 23.24], [5.372, 5.748, 20.351], [6.518, 9.846, 19.286], [0.608, 2.597, 20.488], [9.465, 6.115, 24.335], [5.51, 4.372, 24.712], [9.615, 9.65, 19.034], [9.417, 4.308, 20.604], [0.259, 7.871, 24.702], [0.616, 3.299, 18.499], [6.817, 4.572, 21.234], [1.632, 7.869, 23.232], [1.492, 9.393, 18.939], [8.318, 4.369, 24.764], [3.851, 5.897, 18.689], [0.259, 4.364, 24.71], [1.173, 6.412, 16.011], [7.7, 6.151, 15.647], [2.551, 4.294, 18.972], [2.808, 7.57, 18.964], [4.076, 0.451, 21.077], [6.881, 7.864, 23.234], [7.82, 10.288, 15.086], [2.745, 2.621, 22.952], [6.666, 1.661, 20.827], [2.627, 2.447, 19.787], [0.43, 0.757, 17.58], [0.221, 2.611, 22.754], [4.637, 2.219, 20.57], [8.0, 6.115, 22.942], [6.71, 7.965, 21.052], [5.466, 2.627, 22.752], [6.882, 0.869, 23.234], [2.745, 9.619, 22.94], [0.298, 9.377, 20.733], [5.508, 0.87, 24.701], [7.742, 3.171, 20.047], [5.076, 9.269, 20.751], [8.319, 7.862, 24.761], [9.393, 7.734, 20.63], [7.994, 2.62, 22.947], [3.069, 7.872, 24.759], [1.07, 0.722, 21.13], [4.216, 2.62, 24.338], [1.445, 4.461, 21.041], [1.63, 0.868, 23.234], [9.384, 1.826, 19.646], [3.068, 0.867, 24.759], [8.856, 6.522, 18.229], [0.218, 9.62, 22.748], [5.509, 7.869, 24.705], [7.882, 8.089, 19.246], [7.226, 5.182, 17.588], [3.068, 4.372, 24.769], [4.217, 6.119, 24.338], [10.498, 5.957, 20.622], [5.468, 9.614, 22.745], [8.23, 0.836, 17.425], [6.197, 4.174, 19.0], [6.452, 6.698, 18.776], [0.224, 6.114, 22.755], [1.493, 7.844, 21.064], [0.259, 0.864, 24.708], [7.992, 9.616, 22.952], [1.32, 6.151, 19.036], [7.99, 8.797, 17.178], [2.535, 6.973, 15.734], [3.598, 5.811, 15.468], [3.042, 7.845, 16.849], [8.566, 4.037, 14.393], [10.139, 0.944, 11.836], [9.804, 3.808, 15.329], [9.661, 2.191, 17.841], [4.24, 3.62, 14.544], [4.07, 4.25, 20.569], [8.324, 3.489, 18.029], [4.084, 7.58, 20.553], [5.62, 4.635, 16.359], [5.426, 10.448, 18.287], [3.27, 3.8, 16.948], [0.595, 3.767, 14.462], [0.227, 8.774, 16.935], [7.672, 10.216, 16.532], [5.098, 1.385, 18.615], [9.763, 2.465, 16.016], [4.196, 4.408, 15.929], [0.528, 7.597, 12.464], [9.601, 8.036, 14.731], [9.374, 7.82, 13.065], [0.296, 9.817, 18.007], [5.998, 10.301, 16.861]]}, "structure_after_r2SCAN": {"cell_angstrom": [10.5, 10.5, 30.0], "elements": "Si O Si O O Si Si O Si O O O O Si O Si O O O O Si O Si O O Si Si Si O O O O Si O O Si O O O Si O O O Si O Si O O O O O O O Si Si O O O O O O O Si Si Si O Si O O Si O O Hf Hf Hf Hf Hf O O O Hf Hf O Hf Hf O O O O O O Hf O O O O O O Hf Hf O Hf O O O O O O Hf O O O Hf O Hf O Hf Hf O O O O O Hf O Hf O O O O O Hf Hf O Hf Hf O O O O O O O O O O P O O O O P Ge O O O O O P O O O P O O P O O Ge P O", "tags": "111100101001000000000101111000010101001010100010101100110001111111110011222122222111221121121212111112121112121222121121221212121221122121112122111111111111111111111111111", "positions_angstrom": [[7.098, 4.768, 9.065], [4.142, 4.275, 11.799], [0.693, 1.858, 11.047], [4.218, 9.233, 18.584], [0.617, 8.298, 5.723], [5.634, 7.336, 8.403], [7.649, 5.351, 14.098], [6.863, 6.361, 8.853], [9.256, 10.184, 11.157], [8.092, 10.269, 7.799], [0.619, 5.64, 5.858], [4.762, 7.801, 9.704], [3.835, 1.949, 5.232], [0.667, 4.243, 6.688], [4.625, 6.351, 7.577], [8.202, 0.136, 6.204], [4.425, 3.103, 7.474], [7.179, 9.641, 5.393], [0.771, 4.534, 8.287], [8.822, 2.155, 8.433], [4.677, 1.736, 8.312], [5.84, 4.07, 9.78], [8.435, 2.931, 7.066], [2.356, 8.869, 9.706], [6.216, 4.85, 13.537], [0.962, 4.046, 12.908], [5.076, 3.806, 13.093], [1.352, 7.004, 6.319], [7.817, 1.752, 6.082], [5.42, 7.312, 5.231], [9.778, 3.491, 6.366], [10.26, 9.401, 10.145], [3.579, 0.453, 5.875], [10.052, 4.451, 12.223], [2.006, 3.444, 6.256], [3.234, 7.606, 10.244], [9.753, 10.49, 5.724], [1.272, 7.04, 7.952], [3.094, 7.541, 11.856], [5.799, 8.831, 5.797], [9.739, 4.767, 16.287], [2.869, 7.014, 5.77], [1.556, 2.712, 12.165], [7.788, 0.97, 8.847], [6.238, 1.427, 8.636], [0.658, 9.84, 6.22], [8.318, 4.549, 10.092], [2.009, 0.063, 5.666], [0.054, 5.855, 10.177], [0.725, 9.852, 7.829], [8.046, 0.406, 10.329], [5.687, 2.574, 12.155], [3.978, 0.544, 7.453], [3.627, 3.347, 6.078], [1.947, 6.979, 12.853], [1.47, 0.869, 9.997], [5.976, 8.555, 7.39], [4.214, 4.76, 5.479], [7.401, 4.099, 7.589], [1.916, 5.347, 12.949], [8.665, 9.078, 12.164], [4.147, 2.125, 9.841], [9.818, 4.462, 10.625], [1.217, 5.891, 9.07], [4.927, 3.198, 10.797], [2.463, 7.556, 14.324], [1.117, 9.871, 9.404], [8.245, 6.33, 12.935], [4.566, 9.791, 5.314], [4.319, 6.324, 5.974], [10.477, 3.04, 10.199], [2.647, 6.137, 9.779], [6.809, 4.11, 23.176], [9.397, 2.356, 24.275], [4.146, 9.359, 24.267], [9.61, 6.889, 16.352], [9.399, 9.356, 24.272], [8.25, 0.61, 24.7], [5.4, 5.857, 22.692], [2.678, 5.859, 22.887], [1.563, 4.11, 23.178], [5.309, 5.511, 20.282], [6.462, 9.616, 19.22], [0.549, 2.341, 20.412], [9.396, 5.855, 24.274], [5.44, 4.112, 24.651], [9.55, 9.434, 18.976], [9.342, 4.07, 20.54], [0.19, 7.612, 24.641], [0.543, 3.073, 18.419], [6.743, 4.326, 21.17], [1.563, 7.61, 23.171], [1.428, 9.183, 18.889], [8.248, 4.11, 24.702], [3.771, 5.679, 18.627], [0.189, 4.105, 24.648], [1.114, 6.216, 15.933], [7.657, 6.014, 15.584], [2.468, 4.076, 18.908], [2.733, 7.337, 18.941], [4.01, 0.213, 21.036], [6.812, 7.604, 23.172], [7.718, 10.035, 15.006], [2.676, 2.362, 22.891], [6.591, 1.431, 20.733], [2.55, 2.218, 19.713], [0.353, 0.544, 17.509], [0.151, 2.352, 22.692], [4.562, 1.977, 20.525], [7.93, 5.855, 22.881], [6.65, 7.738, 20.994], [5.397, 2.368, 22.691], [6.813, 0.609, 23.173], [2.676, 9.36, 22.879], [0.228, 9.122, 20.675], [5.439, 0.611, 24.64], [7.676, 2.944, 19.966], [5.025, 9.039, 20.695], [8.25, 7.602, 24.7], [9.333, 7.494, 20.574], [7.925, 2.361, 22.886], [2.999, 7.613, 24.698], [0.99, 0.475, 21.072], [4.146, 2.361, 24.277], [1.375, 4.213, 20.968], [1.56, 0.609, 23.173], [9.313, 1.596, 19.57], [2.999, 0.608, 24.698], [8.797, 6.32, 18.178], [0.148, 9.36, 22.687], [5.44, 7.61, 24.644], [7.82, 7.864, 19.19], [7.167, 4.977, 17.526], [2.999, 4.113, 24.708], [4.148, 5.86, 24.277], [10.428, 5.707, 20.566], [5.399, 9.355, 22.684], [8.168, 0.618, 17.316], [6.141, 3.974, 18.924], [6.385, 6.489, 18.712], [0.155, 5.855, 22.694], [1.432, 7.599, 20.998], [0.19, 0.604, 24.646], [7.922, 9.357, 22.89], [1.246, 5.918, 18.976], [7.933, 8.576, 17.112], [2.465, 6.821, 15.698], [3.554, 5.687, 15.41], [2.95, 7.672, 16.832], [8.536, 3.922, 14.31], [10.121, 0.902, 11.823], [9.746, 3.658, 15.278], [9.597, 1.981, 17.76], [4.184, 3.508, 14.467], [4.004, 4.02, 20.484], [8.249, 3.259, 17.939], [4.028, 7.354, 20.514], [5.55, 4.479, 16.299], [5.36, 10.211, 18.229], [3.189, 3.64, 16.85], [0.558, 3.662, 14.437], [0.176, 8.572, 16.884], [7.595, 9.987, 16.456], [5.018, 1.141, 18.558], [9.697, 2.29, 15.917], [4.127, 4.274, 15.865], [0.499, 7.527, 12.411], [9.598, 7.85, 14.679], [9.341, 7.723, 13.018], [0.235, 9.61, 17.958], [5.934, 10.062, 16.804]]}, "run_times": ["melt and quench of 2 cells with the learned potential PET-MAD, 64 runs (171 atoms): 2,592 to 8,457 s each on 4 vCPUs (AMD EPYC, Intel Xeon).", "r²SCAN relaxation, 127 runs (171 atoms): 116 to 1,870 s each on 16 vCPUs (AMD EPYC, Intel Xeon).", "HSE06 single point, 4 runs (171 atoms): 499 to 594 s each on 16 vCPUs (AMD EPYC)."]}